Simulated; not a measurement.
{"formula": "Ca2ScAlSe5", "space_group": "Cmc2_1", "property": "band gap", "method": {"name": "HSE06, without phonons or spin–orbit coupling, but for the values that name the coupling", "program": "dft", "known_error": "In our tests on 150 semiconductors to which it gave 1 to 4 eV, HSE06 missed the measured gap by 0.3 eV on average, and was up to about 1 eV too narrow in ionic ones."}, "notes": ["In our tests on 16 gaps under 4 eV, HSE06 with the coupling was 0.2 eV narrower than measured on average, and it can be 1 eV narrower in an ionic crystal.", "Coordinates of k are in the reciprocal axes of the conventional cell."], "structure": {"cell": {"a": 3.927, "b": 17.604, "c": 12.599}, "sites": [["Ca", "4a", 0, 0.1137, 0], ["Ca", "4a", 0, 0.1291, 0.351], ["Sc", "4a", 0, 0.2094, 0.6434], ["Al", "4a", 0, 0.4393, 0.2423], ["Se", "4a", 0, 0.0474, 0.6325], ["Se", "4a", 0, 0.2888, -0.0012], ["Se", "4a", 0, 0.309, 0.2967], ["Se", "4a", 0, 0.3573, 0.6699], ["Se", "4a", 0, 0.4977, 0.9044]], "relaxed_in": "r²SCAN", "starting_structure": "a calculated one from the Alexandria database"}, "values": {"band_gap_eV": 2.34, "gap_type": "indirect", "valence_top_at": "Γ", "conduction_bottom_at": "zone-boundary point k = (0, 1, 0)", "least_direct_gap_eV": 2.49, "least_direct_gap_at": "Γ", "band_gap_with_spin_orbit_eV": 2.26}, "ground_state": {"method": "r²SCAN", "program": "dft", "energy_above_hull_meV_per_atom": 34, "band_gap_eV": 1.81, "magnetic_order": "none"}, "notes_on_the_results": {"notes": ["The gap with spin–orbit coupling is HSE06's, less the 0.08 eV that the coupling takes from the gap in r²SCAN on this structure."]}, "run_times": {"this_property": ["HSE06 single point with band energies (18 atoms, 24 k-points, bands at 2 k-points): 34 s on 16 vCPUs (AMD EPYC).", "r²SCAN+SOC single point with band energies (18 atoms, 24 k-points, with a search for the band edges over many further k-points): 1.9 min on 16 vCPUs (AMD EPYC).", "Together these used 40 vCPU-minutes.", "Of these, the runs added for a study of the band edges with spin–orbit coupling (methods run: r²SCAN+SOC) used 31 vCPU-minutes.", "A calculation may also rest on runs that weren't added for it."]}}